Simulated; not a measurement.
{"material": "P-42₁c Pd₄Se(001) on Pm-3m YAg(110)", "family": "joints between two conductors", "design": {"substrate": "YAg", "film": "Pd4Se", "fit": 1}, "method": "One abrupt interface between two stoichiometric slabs in vacuum, at 0 K, with the film strained to the substrate. Indices are on the axes of each space group's standard setting. Each crystal was relaxed beforehand in r²SCAN+rVV10 in VASP. The learned potential PET-MAD ranked its faces and endings, and with D3 chose the arrangement, and but for magnetic metals and some other magnets set the film's thinning and inner displacements and each slab's far face, which DFT holds as they are. r²SCAN+rVV10 in our DFT code (PAW, 480 eV, dipole correction) relaxed up to 6 Å on each side of the interface, and the same atoms of each slab alone, for up to three pairs of endings. The values are those of the pair with the highest work of separation less the cost of its two cuts, which is the potential's less what the bare slabs gain in DFT.", "check_against_measurements": {"summary": "The works were compared with published values for 30 pairs. The 6 pairs of solid elements, whose values rest on estimated surface energies, were 0.27 J/m² off (root mean square), but the 24 of a metal on a carbide, nitride or boride, mostly measured as liquid drops and then raised by 28% (the median by which the solid metals' calculated surface energies exceed their liquids' measured surface tensions), were 1.3 J/m² too high on average, and their differences hardly beat predicting none (1.15 against 1.26 J/m²). The work functions of 41 faces, nearly all of elements, were 0.31 eV off, and 0.11 eV too low on average. Works between other compounds, and the distance, are unchecked. About a fifth of the library was added after this comparison: most of its magnets, ordered alloys and semimetals, every crystal of over 24 atoms, and those with Pr, Nd or a noble gas.", "properties": {"work of separation": {"bar": "missed, with an error in a change of 1.18 J/m², against a bar of 0.45 and 1.44 for predicting no change", "least_change_taken_as_resolved": "1.45 J/m²"}, "contact potential": {"bar": "missed, with an error in a change of 0.41 eV, against a bar of 0.30 and 0.82 for predicting no change", "least_change_taken_as_resolved": "0.45 eV"}}}, "warnings": ["Nothing tests how far the two crystals would react in time, or whether this interface could be grown. Other faces, endings or oxygen contents can give very different values."], "substrate": {"formula": "YAg", "space_group": "Pm-3m", "lattice_lengths_A": [3.61, 3.61, 3.61], "face": "(110)", "cells_in_the_ending": 1, "outer_planes_before_relaxing": "YAg, YAg at 2.6 Å", "on_the_relaxed_bare_face": "each element's outermost atom lies at a depth of 0.0 Å for Y and 0.3 Å for Ag", "bare_work_function_eV": 3.39}, "film": {"formula": "Pd4Se", "space_group": "P-42_1c", "lattice_lengths_A": [5.255, 5.255, 5.677], "face": "(001)", "cells_in_the_ending": 1, "outer_planes_before_relaxing": "Pd₂, Pd₂ at 1.1 Å, Se at 2.0 Å, Pd₂ at 2.8 Å", "on_the_relaxed_bare_face": "each element's outermost atom lies at a depth of 0.0 Å for Pd and 1.7 Å for Se", "note": "The lattice lengths are the unstrained crystal's, and the bare levels the strained film's.", "bare_work_function_eV": 4.77}, "fit": "2 cells of Pd₄Se(001) on 3 of YAg(110), with [010] along [1-10], in 55.3 Å² and 80 atoms; the film is strained by +3.0% and −2.9% in the plane and +0.2% along its normal", "values": {"work_of_separation_J_per_m2": 3.75, "shortest_distance_across_A": 2.57, "contact_potential_eV": 1.38}, "standard_errors": {}, "definitions": {"work_of_separation_J_per_m2": "The energy to part the interface into two relaxed slabs, with the film still strained.", "shortest_distance_across_A": "The shortest distance between an atom of the substrate and one of the film.", "contact_potential_eV": "The film's work function less the substrate's, on the bare faces that join."}, "search": ["the learned potential PET-MAD, with D3's dispersion, relaxed 30 placings of 3 pairs of endings, and has a work of separation of 3.87 J/m² for this one", "YAg ends, before relaxing and in one cell of its face, in YAg, YAg at 2.6 Å", "Pd₄Se ends, before relaxing and in one cell of its face, in Pd₂, Pd₂ at 1.1 Å, Se at 2.0 Å, Pd₂ at 2.8 Å"], "other_endings": ["in the same DFT with Pd₄Se ending in Pd₂, Se at 0.9 Å, Pd₂ at 1.8 Å, Pd₂ at 2.8 Å, which ranks 0.40 J/m² behind: contact potential +1.66 eV and work of separation 3.46 J/m², with a bare work function of 5.05 eV for Pd₄Se and Pd–Ag nearest across (its joined cell's furthest atom, of Y, moved 0.70 Å)", "in the same DFT with Pd₄Se ending in Se, Pd₂ at 0.9 Å, Pd₂ at 2.0 Å, Se at 2.8 Å, which ranks 0.86 J/m² behind: contact potential +1.73 eV and work of separation 2.88 J/m², with a bare work function of 5.13 eV for Pd₄Se and Se–Ag nearest across (its joined cell's furthest atom, of Ag, moved 0.82 Å)"], "bonding": "shortest distance across 2.57 Å (Pd–Y, the film's atom first); contacts within 1.17 times their covalent radii and 0.7 Å of both atoms' shortest: Pd–Y 18.1 per nm² at 2.57–2.92 Å, Pd–Ag 16.3 per nm² at 2.67–3.04 Å", "structure": {"cell_A": [[0.0, 5.105, 0.0], [-10.83, 0.0, 0.0], [0.0, 0.0, 38.4]], "symbols": "Y Ag Y Ag Y Ag Y Ag Y Ag Y Ag Y Ag Y Ag Y Ag Y Ag Y Ag Y Ag Y Ag Y Ag Y Ag Se Pd Pd Pd Pd Se Pd Pd Pd Pd Se Pd Pd Pd Pd Se Pd Pd Pd Pd Se Pd Pd Pd Pd Se Pd Pd Pd Pd Se Pd Pd Pd Pd Se Pd Pd Pd Pd Se Pd Pd Pd Pd Se Pd Pd Pd Pd", "substrate_atoms": 30, "positions_from_the_learned_potential_A": [[-7.22, 5.1, 6.57], [-5.42, 2.55, 6.78], [-7.22, 2.55, 9.15], [-5.41, 5.1, 9.04], [-7.22, 0.0, 11.68], [-5.42, 2.55, 11.68], [-7.25, 2.61, 14.13], [-5.39, 5.09, 14.34], [-7.26, 0.31, 16.87], [-5.46, 2.75, 16.4], [-3.61, 5.1, 6.57], [-1.81, 2.55, 6.78], [-3.61, 2.55, 9.15], [-1.8, 5.1, 9.04], [-3.61, 0.0, 11.68], [-1.8, 2.55, 11.68], [-3.59, 2.54, 14.15], [-1.81, 0.02, 14.38], [-3.65, 5.01, 17.08], [-1.87, 2.3, 16.57], [-10.83, 5.1, 6.57], [-9.03, 2.55, 6.78], [-0.0, 2.55, 9.15], [-9.02, 5.1, 9.04], [0.0, 0.0, 11.68], [-9.02, 2.55, 11.68], [-10.8, 2.51, 14.27], [-9.06, 5.07, 14.3], [-10.83, 4.93, 16.98], [-8.83, 2.77, 16.81], [-0.73, 0.13, 31.83], [-2.66, 1.25, 30.83], [-9.63, 4.11, 30.82], [-1.51, 3.84, 29.99], [-10.79, 1.53, 29.98], [-3.44, 2.68, 28.97], [-10.14, 4.6, 28.1], [-2.15, 0.77, 28.11], [-10.31, 2.04, 27.04], [-1.99, 3.33, 27.04], [-0.74, 0.13, 26.17], [-2.73, 1.3, 25.29], [-9.57, 4.05, 25.29], [-1.44, 3.87, 24.2], [-0.02, 1.49, 24.21], [-3.4, 2.65, 23.36], [-10.14, 4.59, 22.43], [-2.15, 0.77, 22.39], [-10.17, 2.07, 21.31], [-1.92, 3.33, 21.42], [-0.65, 0.19, 20.45], [-2.62, 1.33, 19.35], [-9.45, 4.15, 19.39], [-1.72, 3.83, 18.75], [-10.71, 1.88, 18.6], [-6.14, 0.13, 31.83], [-8.08, 1.25, 30.83], [-4.22, 4.11, 30.82], [-6.92, 3.84, 29.99], [-5.37, 1.53, 29.98], [-8.86, 2.68, 28.97], [-4.73, 4.6, 28.1], [-7.56, 0.77, 28.11], [-4.9, 2.04, 27.04], [-7.4, 3.33, 27.04], [-6.15, 0.13, 26.17], [-8.14, 1.3, 25.29], [-4.16, 4.05, 25.29], [-6.86, 3.87, 24.2], [-5.44, 1.49, 24.21], [-8.87, 2.69, 23.37], [-4.69, 4.53, 22.5], [-7.65, 0.75, 22.49], [-4.77, 1.95, 21.4], [-7.4, 3.27, 21.41], [-6.22, 0.13, 20.6], [-8.1, 1.38, 19.39], [-4.21, 4.01, 19.67], [-6.79, 3.65, 18.69], [-5.25, 1.44, 18.72]], "relaxed_positions_A": [[-7.22, 5.1, 6.57], [-5.42, 2.55, 6.78], [-7.22, 2.55, 9.15], [-5.41, 5.1, 9.04], [-7.22, 0.0, 11.68], [-5.42, 2.55, 11.68], [-7.24, 2.61, 14.14], [-5.39, 5.08, 14.3], [-7.25, 0.28, 16.87], [-5.44, 2.75, 16.39], [-3.61, 5.1, 6.57], [-1.81, 2.55, 6.78], [-3.61, 2.55, 9.15], [-1.8, 5.1, 9.04], [-3.61, 0.0, 11.68], [-1.8, 2.55, 11.68], [-3.58, 2.53, 14.14], [-1.79, 0.02, 14.35], [-3.65, 5.01, 17.06], [-1.89, 2.28, 16.57], [-10.83, 5.1, 6.57], [-9.03, 2.55, 6.78], [-0.0, 2.55, 9.15], [-9.02, 5.1, 9.04], [0.0, 0.0, 11.68], [-9.02, 2.55, 11.68], [-10.79, 2.51, 14.29], [-9.06, 5.08, 14.26], [-10.81, 4.93, 17.0], [-8.8, 2.76, 16.83], [-0.72, 0.13, 31.84], [-2.66, 1.26, 30.84], [-9.63, 4.11, 30.83], [-1.5, 3.84, 30.0], [-10.78, 1.53, 29.99], [-3.44, 2.68, 28.98], [-10.14, 4.6, 28.11], [-2.14, 0.77, 28.12], [-10.31, 2.04, 27.05], [-1.98, 3.33, 27.06], [-0.73, 0.13, 26.18], [-2.72, 1.3, 25.3], [-9.57, 4.05, 25.3], [-1.44, 3.87, 24.22], [-0.02, 1.5, 24.22], [-3.4, 2.66, 23.35], [-10.14, 4.59, 22.43], [-2.15, 0.77, 22.39], [-10.17, 2.07, 21.33], [-1.91, 3.32, 21.43], [-0.65, 0.2, 20.44], [-2.65, 1.34, 19.36], [-9.41, 4.12, 19.4], [-1.74, 3.85, 18.73], [-10.75, 1.91, 18.56], [-6.14, 0.13, 31.84], [-8.07, 1.26, 30.84], [-4.21, 4.11, 30.83], [-6.92, 3.84, 30.0], [-5.37, 1.53, 29.99], [-8.85, 2.68, 28.98], [-4.72, 4.6, 28.11], [-7.56, 0.77, 28.12], [-4.89, 2.04, 27.05], [-7.4, 3.33, 27.06], [-6.15, 0.13, 26.18], [-8.14, 1.3, 25.3], [-4.15, 4.05, 25.3], [-6.86, 3.87, 24.22], [-5.44, 1.5, 24.22], [-8.88, 2.7, 23.37], [-4.7, 4.54, 22.51], [-7.64, 0.76, 22.5], [-4.82, 1.97, 21.43], [-7.42, 3.27, 21.42], [-6.22, 0.13, 20.61], [-8.13, 1.39, 19.38], [-4.21, 4.01, 19.71], [-6.76, 3.64, 18.68], [-5.28, 1.42, 18.7]], "largest_force_eV_per_A": 0.014}, "run_times": ["structure search with the learned potential PET-MAD and D3 (80 atoms): 171 s on 16 vCPUs (Intel Xeon).", "r²SCAN+rVV10 relaxation of a slab in our DFT code, 7 runs (30 to 80 atoms): 19 to 435 s each on 16 vCPUs (AMD EPYC, Intel Xeon).", "r²SCAN+rVV10 single point of a slab in our DFT code, 7 runs (30 to 80 atoms): 26 to 262 s each on 16 vCPUs (AMD EPYC, Intel Xeon)."]}